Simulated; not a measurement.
{"formula": "Y4GaGe3", "space_group": "Pmm2", "property": "electron–phonon coupling and superconductivity", "method": {"name": "Harmonic phonons and their coupling to the electrons by linear response in r²SCAN, without spin–orbit coupling, and then the isotropic Eliashberg equations, with an assumed μ* of 0.13, the conventional value (arXiv:cond-mat/9604124), which we take at the phonons' root mean square energy", "program": "dft", "known_error": "In our tests on 39 superconductors it gave 0.3 to 5.5 times the measured transition temperature, and typically 1.3 times, on 20 its λ was typically 1.5 times the value inferred from experiment, and a few metals that hardly superconduct, or don't, got transitions of up to 12 K."}, "notes": ["The mesh of phonons stands for a supercell 12 Å wide. The electrons' smearing of 0.4 eV, with which the phonons were calculated, can hide a weak charge-density wave. For the sums over the Fermi surface, the phonons and their coupling were interpolated onto a much denser mesh.", "A transition temperature of zero means that none was found down to 0.1 K."], "structure": {"cell": {"a": 3.962, "b": 4.316, "c": 10.753}, "sites": [["Y", "1a", 0, 0, 0], ["Y", "1b", 0, 0.5, 0.4989], ["Y", "1c", 0.5, 0, 0.2765], ["Y", "1d", 0.5, 0.5, 0.777], ["Ga", "1a", 0, 0, 0.7169], ["Ge", "1b", 0, 0.5, 0.2231], ["Ge", "1c", 0.5, 0, 0.5582], ["Ge", "1d", 0.5, 0.5, 0.0551]], "relaxed_in": "r²SCAN", "starting_structure": "a calculated one, made by putting other elements into a structure from the Materials Project or the Crystallography Open Database and relaxing it with the learned potential PET-OMat"}, "values": {"electron_phonon_coupling_lambda": 0.31, "lambda_by_the_element_that_moves": {"Y": 0.15, "Ga": 0.04, "Ge": 0.12}, "three_lowest_branches_share_of_lambda_percent": 20, "most_strongly_coupled_share_of_the_zone_that_gives_half_of_lambda_percent": 43, "superconducting_temperature_K": 0.0, "superconducting_temperature_at_other_mu_star_K": {"0.10": 0.11, "0.16": 0}, "superconducting_temperature_anisotropic_K": 0.0, "sommerfeld_coefficient_with_phonon_enhancement_mJ_per_K2_per_mol_of_formula_units": 13, "states_of_both_spins_at_fermi_level_per_eV_per_atom": 0.52, "plasma_energy_eV": 3.5, "root_mean_square_fermi_speed_1e6_m_per_s": 0.46, "coupling_weighted_logarithmic_mean_phonon_energy_meV": 17, "coupling_weighted_root_mean_square_phonon_energy_meV": 18, "lambda_times_mean_square_phonon_energy_meV2": 99, "phonon_energy_below_which_half_of_lambda_lies_meV": 17, "highest_phonon_energy_meV": 26}, "ground_state": {"method": "r²SCAN", "program": "dft", "energy_above_hull_meV_per_atom": 10, "magnetic_order": "none"}, "notes_on_the_results": {"notes": ["With an eighth of the points on the mesh for the Fermi surface, λ comes out 1% higher. The full mesh's density of states is within 3% of the converged one. The phonons' own mesh wasn't refined. At q = (0, 0, 0.5), q = (0, 0.5, 0.5), q = (0.5, 0, 0.5) and q = (0.5, 0.5, 0.5) in the reciprocal axes of the cell that is given, where a distortion would double the primitive cell, the phonons are merely interpolated, so an instability there could be missed."]}, "run_times": {"this_property": ["r²SCAN single point, 2 runs (8 atoms): 6 s (60 k-points) and 65 s (486 k-points) on 4 vCPUs.", "r²SCAN relaxation (8 atoms, 210 k-points, 2 steps): 17 s on 4 vCPUs (Intel Xeon 6975P-C).", "r²SCAN DFPT electron–phonon coupling with its ground state, Boltzmann resistivity and Eliashberg equations (8 atoms, 216 k-points, 8-point q-mesh, 4,096-point fine k- and q-mesh): 33 min on 60 vCPUs (Intel Xeon).", "Together these used 33 vCPU-hours."]}}